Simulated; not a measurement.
{"formula": "WSi2", "space_group": "P6_222", "property": "piezoelectric response", "method": {"name": "r²SCAN, from the Berry phases and stresses of strained cells, the Born charges and the vibrations at Γ, at 0 K", "program": "dft", "known_error": "In our tests of r²SCAN on three crystals like wurtzite, d₃₃ was 2 to 20% from the measured one, and a soft crystal's coefficients, or those whose electrons' and atoms' parts largely cancel, can be much further off."}, "notes": ["The coefficients are the independent ones of one domain, in Voigt's notation, with x along a and y in the plane of a and b. e is for a held strain, and d for a free crystal.", "The values leave out spin–orbit coupling.", "The remaining notes are on the crystal's structure and ground state.", "A real form can lie above another if it is made at high pressure or temperature. DFT can also misrank two forms, as r²SCAN puts rutile above anatase, and hcp Co above bcc.", "In an intermetallic compound, boride, carbide or silicide of a transition metal, the gap in r²SCAN can be too wide as well as too narrow."], "values": {"largest_longitudinal_e_C_per_m2": 0.0, "largest_longitudinal_d_pC_per_N": 0.0, "largest_shear_d_pC_per_N": 4.9, "size_of_hydrostatic_d_pC_per_N": 0.0, "largest_longitudinal_g_mV_m_per_N": 0.0, "largest_thickness_coupling_k2_percent": 0.0, "largest_shear_thickness_coupling_k2_percent": 0.2, "largest_clamped_film_e31f_C_per_m2": 0.77, "largest_harvesting_figure_GPa": 1.3, "e_C_per_m2": {"e14": -0.77}, "d_pC_per_N": {"d14": -4.9}, "elastic_constants_GPa": {"C11": 466, "C12": 83.1, "C13": 150, "C33": 449, "C44": 156}}, "structure": {"cell": {"a": 4.579, "c": 6.609}, "sites": [["W", "3c", 0.5, 0, 0], ["Si", "6i", 0.1636, 0.3272, 0]], "relaxed_in": "r²SCAN", "starting_structure": "a calculated one from the Materials Project"}, "ground_state": {"method": "r²SCAN", "program": "dft", "energy_above_hull_meV_per_atom": 72, "magnetic_order": "none"}, "notes_on_the_results": {"notes": ["Its symmetry allows a shear response alone, and no longitudinal one. Of e₁₄, −0.52 comes from the electrons with the atoms held, and −0.25 from the atoms' shifts, to which the vibration at 284 cm⁻¹ (93% Si, by kinetic energy) gives −0.36.", "A plate's most nearly longitudinal thickness vibration has a coupling k² of under 0.1%, however the plate is cut. A shear thickness vibration's k² is up to 0.2%, with the normal along any direction 43° from c.", "In a film that its substrate holds in the plane, the transverse coefficient e₃₁,f, which is the charge on its faces for a stretch in the plane, is up to 0.77 C/m² in size, with the film's normal along any direction normal to c. The harvesting figure e₃₁,f²/ε is up to 1.3 GPa, with the normal along any direction normal to c, where the film's relative permittivity is 52.2.", "The largest shear coefficient of any cut is 4.9 pC/N in size, with the field along any direction normal to c, and the shear in the plane normal to the field. The crystal isn't polar, so an equal pressure on all sides gives no polarisation.", "The remaining notes are on the crystal's structure and ground state.", "The crystal lies 72 meV per atom above another structure of this formula, a measured one (COD 1532195) in space group I4/mmm."]}, "run_times": {"this_property": ["r²SCAN DFPT Γ-point phonons, permittivity and Born charges with their ground state (9 atoms, 245 k-points, 1,152-point k-mesh for the field's response in a reduced basis): 3.4 min on 16 vCPUs (AMD EPYC).", "r²SCAN single point with Berry-phase polarisation, 3 runs (9 atoms, 700 k-points): 42 s each on 4 vCPUs (Intel Xeon), summing to 2.1 min.", "r²SCAN single point with Berry-phase polarisation, 2 runs (9 atoms, 700 k-points): 12 to 14 s each on 16 vCPUs (AMD EPYC).", "Together these used 70 vCPU-minutes."]}}